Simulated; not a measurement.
{"formula": "SrMg2Bi2", "space_group": "P-3m1", "property": "point defect", "of": {"defect": "Mg vacancy"}, "method": {"name": "HSE06 supercell at one k-point, with the atoms held where r²SCAN+rVV10 left them after a search in PBEsol, and corrected for its size", "program": "VASP 6.6.1, with our DFT code for the band gap and the permittivities, and pydefect 0.10.1 for the correction"}, "notes": ["Charges from +2 to −2 were calculated, in a supercell of 50 atoms whose images lie 11.5 Å apart. There, at one mean-value k-point, away from Γ, VASP relaxed 15 defect structures with PBEsol, and then, with r²SCAN+rVV10, the best at each charge that the defect held. A relaxation stops, often at its first step in the second functional, once it is predicted to gain under 4 meV more in the first or 8 meV in the second, and that gain is counted. One that runs out of steps may have up to 50 meV left. The size correction (after Kumagai and Oba) uses a static permittivity of 15.0 to 16.3 by axis.", "At a charge of 0 or above, the vacancy's holes can bond the anions around it in many ways. So further starting structures brought those anions together, or moved one towards the empty site. The most promising new structures, if any, were also relaxed in r²SCAN+rVV10, and count where it finds them clearly lower. A still lower one isn't ruled out.", "A shallow level's depth isn't the hybrid's own, since the model takes its mass and permittivity from the study in r²SCAN.", "The remaining notes are on the crystal's structure and ground state.", "The ground state's two gaps alone don't show whether spin–orbit coupling has inverted the bands.", "Without spin–orbit coupling, the gap in r²SCAN+rVV10 of a compound of Pb, Bi or Po can be far wider than the real one, as it is in PbTe and Bi₂Te₃.", "With spin–orbit coupling a gap in r²SCAN+rVV10 is usually too narrow, unless the bands are inverted, so it needn't be nearer the real one than the gap without."], "caution": "Some of these results are doubtful; see the notes after them.", "structure": {"cell": {"a": 4.798, "c": 7.936}, "sites": [["Sr", "1a", 0, 0, 0], ["Mg", "2d", "1/3", "2/3", 0.3742], ["Bi", "2d", "1/3", "2/3", 0.7467]], "relaxed_in": "r²SCAN+rVV10", "starting_structure": "a calculated one from the Materials Project"}, "values": {"host_band_gap_eV": 1.13, "stable_charges": [0, -1, -2], "transition_levels": [{"charges": "0/-1", "above_valence_band_eV": 0.02, "below_conduction_band_eV": 1.1, "kind": "shallow acceptor"}, {"charges": "-1/-2", "above_valence_band_eV": 0.08, "below_conduction_band_eV": 1.04, "kind": "shallow acceptor"}]}, "ground_state": {"method": "r²SCAN+rVV10", "program": "our DFT code", "energy_above_hull_meV_per_atom": 0, "magnetic_order": "none"}, "notes_on_the_results": {"notes": ["VASP then ran HSE06 on three of the defect's structures and on the perfect cell, with the atoms held. Those are the states that were stable in r²SCAN or might become so, and the hybrid hasn't tested any other charge. The valence-band top is the perfect cell's highest level, moved by r²SCAN's step from its k-point to the true top, and the gap of 1.1 eV is HSE06's by our DFT code. These values leave out spin–orbit coupling, which narrows the ground state's gap by 0.57 eV.", "As the Fermi level rises through the gap, the defect's charge goes from 0 to −1, then −2. (0/−1) is shallow: no deeper state of its hole was found, and a hydrogen-like model with a calculated band mass of 0.37 free-electron masses binds it by roughly 0.021 eV. (−1/−2) is shallow: no deeper state of its hole was found, and a hydrogen-like model with a calculated band mass of 0.37 free-electron masses binds it by roughly 0.083 eV. No positive state was found to be stable in the gap (though the crossing (+2/−2) lies only 0.04 eV inside the valence band).", "Counting from the valence-band top, the study from r²SCAN+rVV10's energies, in the same gap, has (0/−1) shallow, about 0.021 eV from the valence-band top by a hydrogen-like model; (−1/−2) shallow, about 0.083 eV from the valence-band top by a hydrogen-like model.", "At a charge of −2, its 4 nearest Bi (at first 2.94 Å away) move by up to 0.2 Å outwards and 0.1 Å inwards, and its 3 nearest Mg (at first 3.41 Å away) move about 0.2 Å inwards.", "In HSE06 some of the charge is in a band at a charge of −1, so that state is left out.", "These further numbers aren't settled. A state at a charge of −1 isn't counted, since some of the charge is in a band. If it is counted, then by HSE06's own states, at +2, −1 and −2, (−1/−2) lies 0.29 eV above the valence-band top. The energy of so spread a hole depends on the cell. At its one k-point, the perfect crystal's highest filled level lies 0.19 eV below the valence-band top, and the hole gains up to 0.08 eV by exchange with itself."], "on_the_method": {"known_error": "This sort of defect wasn't checked systematically, but donors' levels deeper than 0.1 eV were 0.3 eV from measured ones on average, and anion vacancies' 0.5 eV."}}, "run_times": {"this_property": ["Our DFT code, r²SCAN single point, 2 runs (5 atoms): 4 s (75 k-points) and 8 s (288 k-points) on 4 vCPUs (AMD EPYC).", "Our DFT code, r²SCAN single point with band energies, 2 runs (5 atoms, 75 k-points): 6 s (bands at 19 k-points) and 8 s (bands at 68 k-points) on 4 vCPUs (AMD EPYC).", "Our DFT code, HSE06 single point with band energies (5 atoms, 144 k-points, bands at 1 k-point): 36 s on 16 vCPUs (AMD EPYC).", "Our DFT code, r²SCAN single point with band energies (5 atoms, 144 k-points, bands at 4 k-points): 7 s on 4 vCPUs (AMD EPYC).", "Our DFT code, r²SCAN DFPT Γ-point phonons, permittivity and Born charges with their ground state (5 atoms, 196 k-points, 847-point k-mesh for the density and further k-points of its own for the field's response): 48 s on 16 vCPUs (AMD EPYC).", "pydefect, finite-size charge corrections, 14 runs: 2 to 3 s each on 4 vCPUs, summing to 32 s.", "Its runs, timed or not, include those on the perfect crystal, and the semilocal search for the defect's structures."]}}